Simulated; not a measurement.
{"formula": "PtSn2", "space_group": "Fm-3m", "property": "vacancy", "of": {"defect": "Pt vacancy", "charge": 0}, "method": {"name": "r²SCAN supercell, relaxed in a fixed cell", "program": "dft", "known_error": "In 25 pure metals the vacancy's energy was 0.3 eV from the measured one on average and up to 1.1 eV off; no alloy or metallic compound was checked, and of magnetic compounds only two oxides, whose O vacancies were 0.3 and 0.9 eV too high."}, "notes": ["It is in a supercell of 48 atoms that repeats every 11.2 Å.", "In the compound the chemical potential of Pt is at most its element's, and wherever it is lower, the vacancy costs less by as much.", "The values leave out spin–orbit coupling."], "structure": {"cell": {"a": 6.48}, "sites": [["Pt", "4a", 0, 0, 0], ["Sn", "8c", 0.25, 0.25, 0.25]], "relaxed_in": "r²SCAN", "starting_structure": "a measured one from the Crystallography Open Database"}, "values": {"formation_energy_with_its_atom_put_in_its_element_eV": 1.98, "the_same_with_no_atom_moved_eV": 2.25, "element_as": "fcc Pt (space group Fm-3m)", "change_of_net_moment_muB": 0.0}, "ground_state": {"method": "r²SCAN", "program": "dft", "energy_above_hull_meV_per_atom": 0, "magnetic_order": "none"}, "notes_on_the_results": {"notes": ["Relaxing moves the nearest atoms: 8 Sn by 0.09 Å inwards on average.", "A learned potential (PET-OMat) gave DFT its first guess, and found no other low minimum by pushing the atoms around this vacancy."]}, "run_times": {"this_property": ["The learned potential PET-OMat, relaxations of a supercell with a vacancy (47 atoms, 1 defect position): 26 s on 16 vCPUs (AMD EPYC).", "r²SCAN relaxation in a fixed cell, 2 runs (3×3×3 k-mesh, 5 steps): 59 s (48 atoms) and 61 s (47 atoms) on 16 vCPUs (AMD EPYC).", "r²SCAN single point, 3 runs (47 atoms): from 26 s (5×5×5 k-mesh) to 76 s (3×3×3 k-mesh, spin-polarised) on 16 vCPUs, summing to 2.8 min.", "r²SCAN single point, 3 runs: from 1 s (3 atoms, 432 k-points) to 30 s (47 atoms, 3×3×3 k-mesh) on 4 vCPUs (AMD EPYC), summing to 33 s.", "Together these used 86 vCPU-minutes.", "Its runs, timed or not, include those on the perfect crystal, but not any shared ones behind its element's energy."]}}